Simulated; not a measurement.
{"formula": "LiZr2(PO4)3", "space_group": "R-3c", "property": "electronic permittivity and Born charges", "method": {"name": "HSE06 perturbation theory, with the ions held, on the structure from r²SCAN", "program": "dft", "known_error": "In our tests of HSE06 on 19 crystals without moments, the electronic permittivity was typically 2% from the measured one, and at worst 35% too low."}, "notes": ["The indices and the reflectance, at normal incidence, hold well below the gap and above the vibrations, and the polarisability is by Clausius and Mossotti's relation. A single permittivity is a mean over directions, and the single index and the reflectance follow from the mean electronic permittivity. The principal indices are listed lowest first, and the birefringence is their spread.", "Tensors have x along a and y in the plane of a and b, and a Born tensor is that of the atom at its site's listed position, with a row for each direction of the field. An element's sites are numbered in the structure's order.", "The remaining notes are on the crystal's structure and ground state.", "A real form can lie above another if it is made at high pressure or temperature. DFT can also misrank two forms, as r²SCAN puts rutile above anatase, and hcp Co above bcc.", "The gap in r²SCAN is typically 20 to 30% too narrow, by our tests."], "caution": "Some of these results are doubtful; see the notes after them.", "values": {"electronic_permittivity": 2.77, "refractive_index": 1.66, "principal_refractive_indices": [1.658, 1.668, 1.668], "birefringence": 0.01, "reflectance_below_the_gap": 0.062, "electronic_polarisability_Å3_per_formula_unit": 21.9, "electronic_permittivity_tensor": [[2.78, 0, 0], [0, 2.78, 0], [0, 0, 2.75]], "born_charges_e": [{"site": "Li", "mean": 1.25, "tensor": [[1.12, 0.05, 0], [-0.05, 1.12, 0], [0, 0, 1.5]]}, {"site": "Zr", "mean": 5.44, "tensor": [[5.45, 0.13, 0], [-0.13, 5.45, 0], [0, 0, 5.42]]}, {"site": "P", "mean": 4.17, "tensor": [[4.63, 0, 0], [0, 4.09, 0.03], [0, -1.03, 3.81]]}, {"site": "O1", "mean": -2.03, "tensor": [[-1.46, 0.72, -0.7], [0.66, -2.32, 1.16], [-0.77, 1.1, -2.31]]}, {"site": "O2", "mean": -2.08, "tensor": [[-1.45, 0.77, 0.26], [0.88, -3.13, -0.62], [0.46, -0.84, -1.65]]}]}, "structure": {"cell": {"a": 8.852, "c": 21.896}, "sites": [["Li", "6b", 0, 0, 0], ["Zr", "12c", 0, 0, 0.1424], ["P", "18e", 0.2941, 0, 0.25], ["O", "36f", 0.0018, 0.1949, 0.307], ["O", "36f", 0.0205, 0.1906, 0.92]], "relaxed_in": "r²SCAN", "starting_structure": "a calculated one from the Materials Project"}, "ground_state": {"method": "r²SCAN", "program": "dft", "energy_above_hull_meV_per_atom": 18, "magnetic_order": "none"}, "notes_on_the_results": {"notes": ["The structure's stability wasn't tested in HSE06. In r²SCAN a vibration at Γ is imaginary, at 110i cm⁻¹.", "The remaining notes are on the crystal's structure and ground state.", "The crystal lies 18 meV per atom above another structure of this formula, a measured one (COD 1520927) in space group P2_1/c."]}, "run_times": {"this_property": ["HSE06 single point (36 atoms, 9 k-points): 9 s on 16 vCPUs (AMD EPYC).", "HSE06 DFPT permittivity and Born charges with their ground state (36 atoms, 9 k-points, further k-points of its own for the field's response): 95 s on 32 vCPUs (Intel Xeon).", "Together these used 53 vCPU-minutes."]}}